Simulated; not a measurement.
{"formula": "Cu2PdTe4", "space_group": "Imma", "property": "electric field gradients and quadrupole couplings", "method": {"name": "r²SCAN", "program": "our DFT code", "known_error": "In our tests on 74 crystals, 83 quadrupole couplings of various elements lay typically 10% from the measured ones, and within 25% four times in five, though small ones can be far off."}, "notes": ["The gradients are for atoms at rest. Vzz is the tensor's principal value of largest size. A coupling is the size of eQVzz/h, for the isotope's tabulated quadrupole moment Q (Stone, IAEA, INDC(NDS)-0833, 2021). A site's number counts its element's sites in the structure's order.", "Spin–orbit coupling is left out, which can move the gradients at and beside Te. In our tests it moved some heavy elements' by next to nothing, and Bi's in Bi₂Se₃ by over half.", "The gradient at Pd is what is left of large parts that cancel. In our repeats of gradients over 0.3 × 10²¹ V/m² that passed our other checks, our DFT code's and VASP's sizes differed by over a quarter at 3 of 36 sites of Pd and 12 of 55 of Pt."], "caution": "Some of these results are doubtful; see the notes after them.", "structure": {"cell": {"a": 7.605, "b": 8.024, "c": 11.192}, "sites": [["Cu", "4c", 0.25, 0.25, 0.25], ["Cu", "4e", 0, 0.25, 0.6357], ["Pd", "4a", 0, 0, 0], ["Te", "8h", 0, 0.0151, 0.2415], ["Te", "8i", 0.2381, 0.25, 0.0088]], "relaxed_in": "r²SCAN", "starting_structure": "a calculated one from the Alexandria database"}, "values": {"sites": {"Cu1": {"Vzz_1e21_V_per_m2": -1.0, "asymmetry": 0.1, "Vzz_axis": "at 76° to its shortest bond (to Te)", "isotope": "63Cu", "quadrupole_coupling_size_MHz": 5.33, "highest_NQR_line_MHz": 2.67}, "Cu2": {"Vzz_1e21_V_per_m2": 0.31, "asymmetry": 0.92, "Vzz_axis": "along c", "isotope": "63Cu", "quadrupole_coupling_size_MHz": 1.64, "highest_NQR_line_MHz": 0.927}, "Pd": {"Vzz_1e21_V_per_m2": -2.62, "asymmetry": 0.3, "isotope": "105Pd", "quadrupole_coupling_size_MHz": 41.7, "highest_NQR_line_MHz": 12.3}, "Te1": {"Vzz_1e21_V_per_m2": 9.74, "asymmetry": 0.86}, "Te2": {"Vzz_1e21_V_per_m2": -12.7, "asymmetry": 0.41}}}, "ground_state": {"method": "r²SCAN", "program": "our DFT code", "energy_above_hull_meV_per_atom": 68, "magnetic_order": "none"}, "notes_on_the_results": {"notes": ["At Cu1, a coarser mesh of k-points changes the gradient by 7%.", "At Cu2, a coarser mesh of k-points changes the gradient by 13%.", "By Löwdin's projections, Cu1's d orbitals hold 9.67 electrons, and dxy + dx²−y² − (dxz + dyz)/2 − dz² is −0.02, with z along the axis of Vzz; Cu2's d orbitals hold 9.74 electrons, and dxy + dx²−y² − (dxz + dyz)/2 − dz² is +0.01, with z along the axis of Vzz. These counts move charge from anions to cations, so they compare only between sites with like neighbours, and to about 0.03 electron. A positive imbalance makes Vzz more positive, but uneven p orbitals, which aren't counted, often outweigh it.", "At Pd, Te1 and Te2, a coarser mesh of k-points may change the gradient by up to a quarter, or by 0.04 × 10²¹ V/m² where it is small.", "Where the asymmetry is near 1, Vzz's sign and axis say little."]}, "run_times": {"this_property": ["Our DFT code, r²SCAN single point with electric field gradients, 2 runs (14 atoms): 18 s (288 k-points) and 34 s (576 k-points) on 16 vCPUs (Intel Xeon).", "Our DFT code, r²SCAN single point (14 atoms, 300 k-points): 34 s on 16 vCPUs (Intel Xeon).", "Together these used 23 vCPU-minutes."]}}